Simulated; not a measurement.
{"formula": "NaAm3Ti2Sb2O14", "space_group": "C2/m", "property": "magnetic ordering temperature, exchange couplings and magnons", "method": {"name": "r²SCAN fit to collinear orders' energies, with a classical Monte Carlo", "program": "The DFT code and UppASD 6.0.2", "known_error": "Our tests had too few crystals with such spins to give its error."}, "notes": ["These values belong to the calculated collinear order, which may well not be the real one, and another order would have others.", "The couplings are from the energies of collinear orders, with the relaxed crystal held. 25 runs were made, in cells of up to 44 atoms. The k-meshes have 32 to 64 points.", "The Curie–Weiss temperature is much rougher than an ordering temperature, and can have the wrong sign where couplings compete.", "With the same couplings, quantum spins S would have mean-field and Curie–Weiss temperatures (S + 1)/S times as large as these classical ones.", "An element's sites are numbered as they come in the structure.", "The remaining notes are on the crystal's structure and ground state.", "Nearly all the compounds of Am from which the hull is built are copies of like elements' compounds, so a missing competing phase is likelier than usual.", "A partly filled 5f shell has several states in r²SCAN, and a calculation can end in one that is up to 0.1 eV per atom above the lowest, with another gap and another ranking of the magnetic orders. In our tests against measurement, r²SCAN bound trivalent americium too weakly, by about 0.8 eV for each Am atom, and tetravalent by 0.4. So it can make americium divalent where it really isn't.", "The ground state's moments on americium are the spins alone, without the orbital moments that spin–orbit coupling brings. In trivalent americium, the usual kind, the orbital moment cancels the spin, so americium may really have no moment.", "r²SCAN puts the filled 5f levels of americium too high and the empty ones too low, so the real gap may be much wider than r²SCAN's, as it was by 1.5 to 2 eV in our tests of three dioxides.", "With spin–orbit coupling a gap in r²SCAN is usually too narrow, so it needn't be nearer the real one than the gap without.", "r²SCAN can choose the wrong magnetic order, or give one to a crystal that really has none."], "caution": "Some of these results are doubtful; see the notes after them.", "structure": {"cell": {"a": 12.581, "b": 7.368, "c": 7.26, "beta": 124.8}, "sites": [["Na", "2a", 0, 0, 0], ["Am", "2c", 0, 0, 0.5], ["Am", "4e", 0.25, 0.25, 0], ["Ti", "2b", 0, 0.5, 0], ["Ti", "2d", 0, 0.5, 0.5], ["Sb", "4f", 0.25, 0.25, 0.5], ["O", "4i", 0.1288, 0, 0.872], ["O", "4i", 0.1745, 0, 0.4257], ["O", "4i", 0.4292, 0, 0.1817], ["O", "8j", 0.124, 0.3004, 0.575], ["O", "8j", 0.1282, 0.3086, 0.1803]], "relaxed_in": "r²SCAN", "starting_structure": "a guess, made by putting other elements into another crystal's structure, with its cell estimated from like compounds, by learned potentials and a fit to DFT's volumes"}, "values": {"curie_temperature_K": null}, "ground_state": {"method": "r²SCAN", "program": "dft", "energy_above_hull_meV_per_atom": 0, "magnetic_order": "ferromagnetic", "kind_of_order_is_decided_in_this_method": false}, "notes_on_the_results": {"notes": ["Because of the f moments of Am, none of the figures below is given as a value.", "They are fitted to E = −Σ J e·e over pairs of unit vectors, so a positive J favours parallel spins. There are 16 couplings, out to 7.4 Å, which take in those of longer bonds. Of the couplings, 7 are too small to tell from none, and taken as none. The fit misses the energies by 0.02 meV per spin, where those energies span 29 meV per spin. The spins are Am1 6.0 and Am2 6.0 μB, by the orders' net moments. Spin–orbit coupling is left out, and the functional describes the f moments of Am badly, so what follows may be far from the truth.", "The chief couplings in meV, each with the first atom's number of such neighbours: Am1–Am2 +10.7 (4 at 3.66 Å), −0.07 (4 at 6.28 Å), +0.05 (4 at 6.37 Å); Am2–Am2 +10.3 (2 at 3.68 Å), +0.05 (2 at 7.26 Å), +0.03 (2 at 7.29 Å), +0.19 (2 at 7.33 Å), +0.21 (2 at 7.37 Å); Am1–Am1 +0.20 (4 at 7.33 Å).", "All of one atom's couplings add up to: Am1 +43.3, Am2 +42.9 meV.", "Cooled in UppASD, the model ends in another collinear order, 0.09 meV per spin below this order. That gain is 0.4% of the cooled state's energy. In that state the Am1–Am2 pairs at 6.28 Å that are parallel in this order have a mean cosine of −1.00, and the Am2–Am2 pairs at 7.26 Å that are parallel in this order have a mean cosine of −1.00.", "In a classical Monte Carlo (UppASD) the cooled state orders at 74 K, against 167 K in mean field. That state isn't the collinear order that was calculated. In one direction its order has next to no stiffness, since its layers or chains are hardly coupled or since couplings cancel, and a lone layer or chain of such spins never quite orders. So the Monte Carlo's figure is only an estimate: the temperature at which the order spreads across the finite sample that was simulated, or across one of its layers. Whether and where the real crystal orders would depend on its anisotropy and on quantum fluctuations, which are left out. The Curie–Weiss temperature is +167 K for these classical spins.", "The remaining notes are on the crystal's structure and ground state.", "The magnetic order is undecided, since the lowest states are too close to rank with confidence.", "The gap depends on the order: in r²SCAN and on the same k-points, another state, with opposed spins and no net moment, has a gap that is 0.13 eV wider."]}, "run_times": {"this_property": ["r²SCAN single point, 25 runs (spin-polarised): from 34 s (22 atoms, 4×4×4 k-mesh) to 3.6 min (44 atoms, 32 k-points) on 16 vCPUs, summing to 49 min.", "UppASD, classical Heisenberg Monte Carlo temperature scan with the model's ground state (3 spins and 24 couplings per cell, supercells of some thousands of spins): 87 s on 16 vCPUs (AMD EPYC).", "Together these used 13 vCPU-hours."]}}